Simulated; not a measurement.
{"formula": "WO3", "space_group": "R-3c", "property": "band gap under pressure", "method": {"name": "r²SCAN, from cells of slightly less and more volume with the shape and atoms relaxed, at 0 K", "program": "dft", "known_error": "In our tests of r²SCAN on nine mostly stiff crystals without moments, the gap's dE/d ln V was on average 1.0 eV from the measured one and its dE/dP 7 meV per GPa, though a soft crystal's error per GPa can be many times that."}, "notes": ["The slopes leave out spin–orbit coupling, which can change them.", "The remaining notes are on the crystal's structure and ground state.", "The gap in r²SCAN is typically 20 to 30% too narrow, by our tests.", "With spin–orbit coupling a gap in r²SCAN is usually too narrow, so it needn't be nearer the real one than the gap without."], "caution": "Some of these results are doubtful; see the notes after them.", "values": {"gap_slope_with_pressure_meV_per_GPa": 138, "gap_slope_with_log_volume_eV": -6.27, "least_direct_gap_slope_with_log_volume_eV": -6.27, "hydrostatic_bulk_modulus_GPa": 45.5}, "measured": ["Measured on WO3 (P21/c): bulk modulus 27 GPa."], "structure": {"cell": {"a": 5.245, "c": 13.153}, "sites": [["W", "6b", 0, 0, 0], ["O", "18e", 0.4353, 0, 0.25]], "relaxed_in": "r²SCAN", "starting_structure": "a calculated one from the Open Quantum Materials Database"}, "ground_state": {"method": "r²SCAN", "program": "dft", "energy_above_hull_meV_per_atom": 40, "band_gap_eV": 1.35, "band_gap_with_spin_orbit_eV": 1.23, "magnetic_order": "none"}, "notes_on_the_results": {"notes": ["With 2% less and more volume (steps of 0.02 in ln V), and the shape and atoms relaxed, the pressure changes by +0.95 and −0.86 GPa, which is a bulk modulus of 45.5 GPa. Each 1% of volume changes a by 0.47% and c by 0.05%.", "The r²SCAN gap changes by +123 meV when squeezed and by −127 meV when stretched, so dE/d ln V is −6.27 eV and dE/dP is 137.9 meV per GPa.", "The gap stays direct, so the least direct gap has nearly the same slope.", "Its elastic constants didn't settle whether the structure is mechanically stable, and these results are for it with its symmetry kept.", "The remaining notes are on the crystal's structure and ground state.", "The crystal lies 40 meV per atom above another structure of this formula, a measured one (COD 2106293) in space group P-1."]}, "run_times": {"this_property": ["r²SCAN relaxation in a fixed cell, 5 runs (8 atoms, 7×7×7 k-mesh): from 8 s (1 step) to 13 s (3 steps) on 4 vCPUs (AMD EPYC), summing to 55 s.", "r²SCAN single point with band energies, 3 runs (8 atoms, 108 k-points, bands at 33 k-points): 6 s each on 4 vCPUs (AMD EPYC), summing to 18 s.", "Together these used 4.9 vCPU-minutes."]}}